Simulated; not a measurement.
{"formula": "Au3InSn", "space_group": "Pmmn", "property": "Bader charges", "method": {"name": "r²SCAN, with Bader's analysis of the density", "program": "our DFT code", "known_error": "In our tests on over 100 crystals, our DFT code's and VASP's mean charges of an element differed by 0.01 e in the median, and by about 0.3 e at most, in perchlorates, where our DFT code's match a calculation with all the electrons."}, "notes": ["A Bader charge is not an oxidation state: in a salt it's usually smaller, and in an alloy it also counts how the atoms share the space.", "Our own script averages the atoms' charges, and gives any maximum of the density on a bond between two like atoms of a non-metal or metalloid to those atoms.", "Electrons between the atoms, as in an electride, count as an atom's unless the density has a maximum there.", "The values leave out spin–orbit coupling."], "structure": {"origin_choice": 2, "cell": {"a": 3.899, "b": 5.632, "c": 9.681}, "sites": [["Au", "2a", 0.25, 0.25, 0.1194], ["Au", "4e", 0.25, 0.0026, 0.7027], ["In", "2a", 0.25, 0.25, 0.4531], ["Sn", "2b", 0.25, 0.75, 0.0937]], "relaxed_in": "r²SCAN", "starting_structure": "a calculated one from the Alexandria database"}, "values": {"mean_charges_e": {"Au": -0.53, "In": 0.81, "Sn": 0.77}, "mean_basin_volumes_Å3": {"Au": 22.6, "In": 18.7, "Sn": 19.9}}, "ground_state": {"method": "r²SCAN", "program": "our DFT code", "energy_above_hull_meV_per_atom": 26, "magnetic_order": "none"}, "run_times": {"this_property": ["Our DFT code, r²SCAN single point with Bader charges (10 atoms, 420 k-points): 41 s on 4 vCPUs (AMD EPYC)."]}}